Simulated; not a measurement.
{"formula": "Rb3Cu2Br7", "space_group": "Ccce", "property": "relaxed structure and formation energy", "method": {"name": "r²SCAN+U+rVV10 (U = 3 eV on Cu)", "program": "dft", "known_error": "On oxides, oxysalts and halides of mono- and divalent Cu in our tests, each left out of the fit of its elements' energies, it missed measured formation enthalpies by 0.02 eV per atom on average. Its competing phases and elements may have used any of our builds. Put on one zero, their energies agreed within 0.13 meV per atom in nine of ten, but about one magnetic run in fifty ended in another state."}, "notes": ["A learned potential took the relaxation's first steps, and DFT finished it. No distortion of lower symmetry was looked for, except any that an order of spins or orbitals brings, so the crystal may be unstable against one.", "The hull is built from a list of measured and predicted phases of these elements, in the same method. Most of those were relaxed by a learned potential and then loosely by DFT, which in a few left the potential's cell as it was.", "The energies of the metals with a U, and of O₂, F₂ and Cl₂, each have a shift that is fitted to measured formation enthalpies.", "A label such as Rb1 counts that element's sites, in the structure's order.", "The formation energy is relative to bcc Rb, Cu's fitted energy and solid Br₂.", "Our list of phases has no other structure of this formula, so none was compared.", "In our tests on five chlorides and bromides, the gap in r²SCAN with a U was up to 1.5 eV too narrow.", "r²SCAN+U+rVV10 can choose the wrong magnetic order, or give one to a crystal that really has none."], "caution": "Some of these results are doubtful; see the notes after them.", "structure": {"origin_choice": 2, "cell": {"a": 7.471, "b": 26.244, "c": 7.471}, "sites": [["Rb", "4a", 0, 0.25, 0.25], ["Rb", "8f", 0, 0.0713, 0.25], ["Cu", "8f", 0, 0.6528, 0.25], ["Br", "4b", 0, 0.25, 0.75], ["Br", "8f", 0, 0.558, 0.25], ["Br", "16i", 0.2256, 0.1573, 0.5244]], "relaxed_in": "r²SCAN+U+rVV10 (U = 3 eV on Cu)", "before_relaxation": {"source": "a guess, made by putting other elements into another crystal's structure, and relaxing or resizing it with learned potentials", "space_group": "Ccce", "origin_choice": 2, "cell": {"a": 7.538, "b": 26.391, "c": 7.543}, "sites": [["Rb", "4a", 0, 0.25, 0.25], ["Rb", "8f", 0, 0.0717, 0.25], ["Cu", "8f", 0, 0.6537, 0.25], ["Br", "4b", 0, 0.25, 0.75], ["Br", "8f", 0, 0.5585, 0.25], ["Br", "16i", 0.2231, 0.158, 0.5286]]}}, "values": {"formation_energy_eV_per_atom": -1.231, "energy_above_hull_meV_per_atom": 0, "band_gap_eV": 0.58, "gap_is_direct": false, "least_direct_gap_eV": 0.66, "density_g_per_cm3": 4.28, "volume_Å3_per_atom": 30.51, "magnetic_order": "antiferromagnetic", "kind_of_order_is_decided_in_this_method": true, "net_moment_μB_per_formula_unit": 0.0, "dimensions_of_bonding": 3, "is_polar": false, "nearest_neighbours_Å": {"Cu–Br": 2.39, "Rb–Br": 3.39}, "neighbours": {"Rb1": "12 Br (8 at 3.60 and 4 at 3.74 Å) [RbBr₁₂ cuboctahedron]", "Rb2": "9 Br (1 at 3.39, 4 at 3.48 and 4 at 3.75 Å)", "Cu": "6 Br (4 at 2.39 to 2.55 and 2 at 2.90 Å) [CuBr₆ octahedron, uneven bonds]", "Br1": "2 Cu at 2.55 Å (180° apart) and 4 Rb at 3.74 Å", "Br2": "1 Cu at 2.49 Å and 5 Rb (1 at 3.39 and 4 at 3.75 Å)", "Br3": "2 Cu at 2.39 and 2.90 Å (175° apart) and 4 Rb (2 at 3.48 and 2 at 3.60 Å)"}, "lowest_mixture_of_other_formulas": [{"formula": "RbCuBr3", "space_group": "C222_1", "share_of_atoms": 0.833, "formation_energy_eV_per_atom": -1.076, "structure_is_by_analogy": true}, {"formula": "RbBr", "space_group": "Pm-3m", "share_of_atoms": 0.167, "formation_energy_eV_per_atom": -1.985, "structure_is_from": "the Materials Project"}], "energy_above_that_mixture_meV_per_atom": -3}, "notes_on_the_results": {"notes": ["Through its 6 Br, Cu shares corners with 5 Cu (Cu–Br–Cu 175 to 180°). That count leaves out Rb.", "The RbBr in the mixture lies 3 meV per atom below its usual form, which is in space group Fm-3m (COD 9009737).", "The relaxed crystal is itself among the listed phases, one built by analogy with a form of Rb₃Cu₂Cl₇.", "Occupations of the d shells' natural orbitals, out of 1 for each spin, with U = 3 eV on Cu: Cu, majority 1.00 × 3, 0.99, 0.98 and minority 1.00 × 3, 0.98, 0.65.", "The electrons with a U may settle in several states, and this is the lowest that a search found in this cell.", "The band gap is indirect, from the zone-boundary point k = (0, 1, 0) to a point near k = (0, 1, 0.4). The least direct gap lies at the zone-boundary point k = (0, 1, 0). Here k is in the reciprocal axes of the conventional cell."]}, "run_times": {"relaxation_and_ground_state": ["The learned potential PET-MAD, first guess at the structure, which DFT may not use (24 atoms): 20 s on 4 vCPUs (Intel Xeon).", "r²SCAN+U+rVV10 single point, 33 runs: from 5 s (24 atoms, 15 k-points, spin-polarised) to 83 s (24 atoms, 75 k-points, spin-polarised) on 16 vCPUs, summing to 17 min.", "r²SCAN+U+rVV10 search for the lowest filling of the orbitals, 4 runs (24 atoms, 6 k-points, spin-polarised, light settings): 60 s to 2.4 min each on 4 vCPUs (Intel Xeon), summing to 7.1 min.", "r²SCAN+U+rVV10 relaxation, 6 runs (24 atoms): from 13 s (75 k-points, 5 steps) to 70 s (75 k-points, 6 steps) on 16 vCPUs, summing to 4.2 min.", "r²SCAN+U+rVV10 single point with band energies, 2 runs (24 atoms, 75 k-points, spin-polarised): 26 s (bands at 18 k-points) and 2.2 min (bands at 64 k-points) on 16 vCPUs.", "Together these used 6.9 vCPU-hours."]}}